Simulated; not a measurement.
{"series": "Atoms on a site of W, beside a vacancy on a site of Te, in monolayer WTe₂", "what_changes": "what is put in", "about": "These values are gathered from the members' own records, and the series may have further members that aren't given here. A pair of members is compared in the methods that have both. The methods disagree on it if two put it in opposite orders, each by more than any stated margin, and it's otherwise too close to tell if one is within that margin. Signs are counted likewise. A percentage is null where the mean size is within the margin. Agreement between methods doesn't show that they're right.", "quantities": [{"quantity": "the neutral defect's formation energy, with every element from its own phase, in eV", "methods_and_checks": ["Plane-wave DFT, of single defects or pairs in free-standing monolayers, in cells of 72 to 252 sites at Γ, with no spin–orbit coupling. Each charge's lowest shape and spin was searched for, and charged cells are corrected to a lone defect. HSE06, r²SCAN+rVV10 and rev-vdW-DF2 are relaxed on their own lattices. The screened hybrid, whose exact exchange follows the sheet's screening, is a single point on HSE06's structure. X_Y is X on a site of Y, v a vacancy, ad an adatom and i an interstitial. The levels missed their lab check, by about 15% of the gap against 12 that were measured on substrates, and ordered those no better than chance. HSE06's type of doping was right in 24 of 26 cases. No formation energy was checked against a measurement."], "members": [{"member": "v_W–v_Te", "HSE06": 4.17, "r²SCAN+rVV10": 3.74, "rev-vdW-DF2": 3.56}, {"member": "Nb_W–v_Te", "HSE06": 1.22, "r²SCAN+rVV10": 1.14, "rev-vdW-DF2": 1.19}], "agreement": {"margin": 0.1, "all methods": {"on_each_member's_sign": {"agree": 2, "disagree": 0}, "on_each_pair's_order": {"agree": 1, "disagree": 0}}, "r²SCAN+rVV10 against HSE06": {"on_each_member's_sign": {"agree": 2, "disagree": 0}, "on_each_pair's_order": {"agree": 1, "disagree": 0}, "mean_difference": -0.255, "mean_absolute_difference_as_percent_of_the_mean_size": 9.5, "mean_absolute_difference_in_changes_between_members_as_percent_of_their_mean_size": 11.9}, "rev-vdW-DF2 against HSE06": {"on_each_member's_sign": {"agree": 2, "disagree": 0}, "on_each_pair's_order": {"agree": 1, "disagree": 0}, "mean_difference": -0.32, "mean_absolute_difference_as_percent_of_the_mean_size": 11.9, "mean_absolute_difference_in_changes_between_members_as_percent_of_their_mean_size": 19.7}}}, {"quantity": "the (+1/0) level, in eV above the middle of each method's own gap", "methods_and_checks": ["Plane-wave DFT, of single defects or pairs in free-standing monolayers, in cells of 72 to 252 sites at Γ, with no spin–orbit coupling. Each charge's lowest shape and spin was searched for, and charged cells are corrected to a lone defect. HSE06, r²SCAN+rVV10 and rev-vdW-DF2 are relaxed on their own lattices. The screened hybrid, whose exact exchange follows the sheet's screening, is a single point on HSE06's structure. X_Y is X on a site of Y, v a vacancy, ad an adatom and i an interstitial. The levels missed their lab check, by about 15% of the gap against 12 that were measured on substrates, and ordered those no better than chance. HSE06's type of doping was right in 24 of 26 cases. No formation energy was checked against a measurement."], "members": [{"member": "v_W–v_Te", "note": "HSE06's gap is 1.53 eV.", "HSE06": -0.57, "screened hybrid": -0.51, "r²SCAN+rVV10": -0.5, "rev-vdW-DF2": -0.51}, {"member": "Nb_W–v_Te", "note": "HSE06's gap is 1.53 eV. In r²SCAN+rVV10 with spin–orbit coupling a carrier spreads over the cell, unlike in HSE06.", "HSE06": -0.88, "screened hybrid": -1.03, "r²SCAN+rVV10": -0.86, "rev-vdW-DF2": -0.95}], "agreement": {"margin": 0.1, "all methods": {"on_each_member's_sign": {"agree": 2, "disagree": 0}, "on_each_pair's_order": {"agree": 1, "disagree": 0}}, "screened hybrid against HSE06": {"on_each_member's_sign": {"agree": 2, "disagree": 0}, "on_each_pair's_order": {"agree": 1, "disagree": 0}, "mean_difference": -0.045, "mean_absolute_difference_as_percent_of_the_mean_size": 14.5, "mean_absolute_difference_in_changes_between_members_as_percent_of_their_mean_size": 67.7}, "r²SCAN+rVV10 against HSE06": {"on_each_member's_sign": {"agree": 2, "disagree": 0}, "on_each_pair's_order": {"agree": 1, "disagree": 0}, "mean_difference": 0.045, "mean_absolute_difference_as_percent_of_the_mean_size": 6.2, "mean_absolute_difference_in_changes_between_members_as_percent_of_their_mean_size": 16.1}, "rev-vdW-DF2 against HSE06": {"on_each_member's_sign": {"agree": 2, "disagree": 0}, "on_each_pair's_order": {"agree": 1, "disagree": 0}, "mean_difference": -0.005, "mean_absolute_difference_as_percent_of_the_mean_size": 9.0, "mean_absolute_difference_in_changes_between_members_as_percent_of_their_mean_size": 41.9}}}, {"quantity": "the (0/-1) level, in eV above the middle of each method's own gap", "methods_and_checks": ["Plane-wave DFT, of single defects or pairs in free-standing monolayers, in cells of 72 to 252 sites at Γ, with no spin–orbit coupling. Each charge's lowest shape and spin was searched for, and charged cells are corrected to a lone defect. HSE06, r²SCAN+rVV10 and rev-vdW-DF2 are relaxed on their own lattices. The screened hybrid, whose exact exchange follows the sheet's screening, is a single point on HSE06's structure. X_Y is X on a site of Y, v a vacancy, ad an adatom and i an interstitial. The levels missed their lab check, by about 15% of the gap against 12 that were measured on substrates, and ordered those no better than chance. HSE06's type of doping was right in 24 of 26 cases. No formation energy was checked against a measurement."], "members": [{"member": "v_W–v_Te", "note": "HSE06's gap is 1.53 eV.", "HSE06": 0.0, "screened hybrid": -0.03, "r²SCAN+rVV10": 0.1, "rev-vdW-DF2": 0.02}, {"member": "Nb_W–v_Te", "note": "HSE06's gap is 1.53 eV. In r²SCAN+rVV10 with spin–orbit coupling a carrier spreads over the cell, unlike in HSE06.", "HSE06": -0.27, "screened hybrid": -0.23, "r²SCAN+rVV10": -0.2, "rev-vdW-DF2": -0.19}], "agreement": {"margin": 0.1, "all methods": {"on_each_member's_sign": {"agree": 1, "disagree": 0, "too_close_to_tell": 1}, "on_each_pair's_order": {"agree": 1, "disagree": 0}}, "screened hybrid against HSE06": {"on_each_member's_sign": {"agree": 1, "disagree": 0, "too_close_to_tell": 1}, "on_each_pair's_order": {"agree": 1, "disagree": 0}, "mean_difference": 0.005, "mean_absolute_difference_as_percent_of_the_mean_size": 25.9, "mean_absolute_difference_in_changes_between_members_as_percent_of_their_mean_size": 25.9}, "r²SCAN+rVV10 against HSE06": {"on_each_member's_sign": {"agree": 1, "disagree": 0, "too_close_to_tell": 1}, "on_each_pair's_order": {"agree": 1, "disagree": 0}, "mean_difference": 0.085, "mean_absolute_difference_as_percent_of_the_mean_size": 63.0, "mean_absolute_difference_in_changes_between_members_as_percent_of_their_mean_size": 11.1}, "rev-vdW-DF2 against HSE06": {"on_each_member's_sign": {"agree": 1, "disagree": 0, "too_close_to_tell": 1}, "on_each_pair's_order": {"agree": 1, "disagree": 0}, "mean_difference": 0.05, "mean_absolute_difference_as_percent_of_the_mean_size": 37.0, "mean_absolute_difference_in_changes_between_members_as_percent_of_their_mean_size": 22.2}}}]}